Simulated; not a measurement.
{"formula": "NaI", "space_group": "Fm-3m", "property": "sound speeds, the Debye temperature, and rough estimates of the thermal conductivity", "method": {"name": "Christoffel's equation for sound, starting from the crystal as relaxed in AM05", "program": "VASP 6.6.1", "run_in": "AM05", "by_quantity": ["Debye temperature, longitudinal speed of sound, transverse speed of sound: AM05, from the elastic constants"], "in_general": "The elastic constants, from strained cells in the ground state's own method, give the speeds and the Debye temperature. Cahill's model gives the conductivity of a glass, and Slack's formula a rough one for the crystal, with no scattering calculated and the anharmonicity guessed from Poisson's ratio. In our test on 51 measured crystals, with r²SCAN's elastic constants, Slack's was typically off by a factor of 2.6, either way. The ground state's own program gives the stresses. Our own scripts fit the elastic constants to them, and apply the published formulas."}, "values": {"longitudinal_sound_speed_of_a_polycrystal_in_km/s": 2.62, "shear_sound_speed_of_a_polycrystal_in_km/s": 1.5, "Debye_mean_of_the_sound_speeds_in_km/s": 1.66, "highest_sound_speed_in_any_direction_in_km/s": 2.8, "lowest_sound_speed_in_any_direction_in_km/s": 1.36, "acoustic_impedance_of_a_polycrystal_in_MRayl": 9.5, "Debye_temperature_from_the_elastic_constants_in_K": 151, "least_lattice_thermal_conductivity_at_300_K_by_Cahill's_model_in_W/(m_K)": 0.29, "lattice_thermal_conductivity_at_300_K_by_Slack's_formula_in_W/(m_K)": 2.4}, "structure": {"cell": {"a": 6.513}, "sites": [["Na", "4a", 0, 0, 0], ["I", "4b", 0.5, 0.5, 0.5]], "relaxed_in": "AM05", "starting_structure": "a measured one from the Crystallography Open Database"}, "notes_on_the_results": {"notes": ["Sound, from the elastic constants by VASP's AM05: in a polycrystal 2.62 km/s lengthwise and 1.50 in shear, from a bulk modulus of 14.1 GPa, a shear modulus of 8.1 GPa and a density of 3.60 g/cm³. Its acoustic impedance is 9.5 MRayl.", "The three waves' speeds in km/s are 2.80, 1.36 and 1.36 along a. Over all directions they range from 1.36 to 2.80.", "Debye temperature: 151 K, from a mean speed of 1.66 km/s, which is over the single crystal's directions and weights the slowest waves most.", "Cahill's model gives 0.29 W/(m K) at 300 K for the conductivity that its lattice would have as a glass, which is roughly the least that it could have.", "Slack's formula gives 2.4 W/(m K) at 300 K, for 2 atoms in the primitive cell and a Grüneisen parameter of 1.54, which is only guessed from Poisson's ratio, 0.26. No scattering of phonons was calculated."]}, "run_times": {"this_calculation": ["The learned potential PET-OMat, finite-difference Hessian to precondition DFT's relaxation, 2 runs (2 atoms): 1 s each on 4 vCPUs (AMD EPYC).", "VASP, AM05 relaxation in a fixed cell for the elastic constants, 2 runs (2 atoms, 7×7×7 k-mesh, 1 step): 14 to 19 s each on 16 vCPUs (AMD EPYC).", "Together these used 8.9 vCPU-minutes."]}}